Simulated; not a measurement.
{"formula": "Ba2In2O5", "space_group": "Ima2", "property": "large polarons", "method": {"name": "r²SCAN, by Fröhlich's model and Feynman's solution of it, from the band masses, the Born charges and the vibrations at Γ", "program": "dft", "known_error": "In our tests on six simple semiconductors and halides, the electrons' coupling lay within 20% of the value that follows from measurements in five (listed by Devreese, arXiv:cond-mat/0004497) and was half of it in CuCl (whose measured phonon we took from memory), and holes, edges of d or f bands and compounds of Pb, Bi or Po weren't tested."}, "notes": ["Spin–orbit coupling is left out. Where the edge is made of the p, d or f levels of In, it can change a mass severalfold, and the other values change with the mass.", "Masses are in electron masses, at the polar phonons' energy from each band edge, and α is the Fröhlich coupling. The model leaves out short-range forces, which can trap a carrier whatever its α.", "Here k is in the reciprocal vectors of the cell that is given.", "The remaining notes are on the crystal's structure and ground state.", "The gap of an oxide of Zn, Cd, In or tetravalent Sn in r²SCAN is often half the real one."], "caution": "Some of these results are doubtful; see the notes after them.", "values": {"electron_frohlich_coupling": 1.5, "electron_polaron_binding_meV": 78, "electron_polaron_mass_m_e": 0.37, "hole_frohlich_coupling": null, "hole_polaron_binding_meV": null, "hole_polaron_mass_m_e": null, "mean_longitudinal_polar_phonon_meV": 51}, "structure": {"cell": {"a": 16.709, "b": 6.135, "c": 5.983}, "sites": [["Ba", "8c", 0.1089, 0.0152, 0], ["In", "4a", 0, 0, 0.4952], ["In", "4b", 0.25, 0.5632, 0.0263], ["O", "4b", 0.25, 0.6332, 0.3686], ["O", "8c", 0.008, 0.7459, 0.2488], ["O", "8c", 0.1371, 0.0537, 0.4741]], "relaxed_in": "r²SCAN", "starting_structure": "a calculated one from the Materials Project"}, "ground_state": {"method": "r²SCAN", "program": "dft", "energy_above_hull_meV_per_atom": 1, "magnetic_order": "none"}, "notes_on_the_results": {"notes": ["ε∞ is 4.16 and ε₀ is 14.3, and 1/ε∞ − 1/ε₀, as a mean over directions, is 0.170. The longitudinal polar modes that screen most lie between 38 and 76 meV.", "Electrons, at Γ: the conductivity mass is 0.28, and α uses ⟨√m⟩² = 0.28. Summed over the polar modes, α is 1.50, and with a mean phonon of 51 meV the length √(ħ/2mω) is 16.3 Å. The polaron is bound by 78.4 meV, and its mass is 0.37.", "Holes, at the zone-boundary point k = (1, 0, 0): the conductivity mass is 0.77, and α uses ⟨√m⟩² = 0.98. Summed over the polar modes, α is 2.72, and with a mean phonon of 52 meV the length √(ħ/2mω) is 8.7 Å. The polaron is bound by 147 meV, and its mass is 1.9. With the band's anisotropy, the coupling is taken to add to the polaron's mass as α = 3.92 would in a round band. By direction and band, the masses run from about 0.43 to 7.8 or more, so one mass stands for them only roughly. None of these numbers for the holes counts as a value, since in r²SCAN another valley, or a flat stretch of the band, lies within 0.05 eV of their edge, and the model leaves that out.", "With so narrow a calculated gap, ε∞ and a light band's mass can be far off, and the polarons' values with them.", "The remaining notes are on the crystal's structure and ground state.", "Learned potentials relaxed some other structures of this formula and put them higher, and DFT didn't calculate them, so one may still be lower."]}, "run_times": {"this_property": ["r²SCAN DFPT Γ-point phonons, permittivity and Born charges with their ground state (18 atoms, 72 k-points, 256-point k-mesh for the field's response in a reduced basis): 26 min on 16 vCPUs (AMD EPYC).", "r²SCAN single point with band energies, 2 runs (18 atoms, 32 k-points, bands at 56 k-points): 9 to 16 s each on 16 vCPUs (AMD EPYC).", "r²SCAN single point with band energies, 2 runs (18 atoms, 32 k-points): 23 s (bands at 4 k-points) and 25 s (bands at 6 k-points) on 4 vCPUs (Intel Xeon).", "Together these used 7.0 vCPU-hours."]}}